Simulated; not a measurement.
{"series": "Ions by the loss of OH from Os(OH)ₙ, in the gas", "what_changes": "the number of OH ligands, n", "about": "These values are gathered from the members' own records, and the series may have further members that aren't given here. A pair of members is compared in the methods that have both. The methods disagree on it if two put it in opposite orders, each by more than any stated margin, and it's otherwise too close to tell if one is within that margin. Signs are counted likewise. A percentage is null where the mean size is within the margin. Agreement between methods doesn't show that they're right.", "quantities": [{"quantity": "the threshold at 0 K of dissociative attachment, with the electron on what is lost, in eV", "methods_and_checks": ["A threshold is the least energy that an electron has to bring for the parts at rest, with no barrier or resonance calculated, and a negative one means that the step gives out energy. Single points in PySCF, in a triple-zeta basis with diffuse functions (quadruple zeta for CCSD(T)), on ωB97X-D3(BJ) structures, with a shared spin–orbit shift and, unless the value is vertical, zero-point energy. A member may never have been made. Each ion has the lowest form that any start reached. Other isomers weren't searched for, and may lie lower. Thresholds of attachment aren't checked against measurements."], "members": [{"member": "e⁻ + Os(OH) → Os + OH⁻", "note": "The spin–orbit shift, which is only rough for a transition metal's ions, is 0.33 eV for this value.", "ωB97M-V": 1.86, "PBE0-D3(BJ)": 2.14, "r²SCAN-D4": 2.39, "B2GP-PLYP-D3(BJ)": 1.9, "CCSD(T)": 1.74}, {"member": "e⁻ + Os(OH)2 → Os(OH) + OH⁻", "note": "The quintet of Os(OH)2 lies too close to its triplet to be sure of its spin.", "ωB97M-V": 2.64, "PBE0-D3(BJ)": 2.69, "r²SCAN-D4": 2.75, "B2GP-PLYP-D3(BJ)": 2.57, "CCSD(T)": 2.51}, {"member": "e⁻ + Os(OH)3 → Os(OH)2 + OH⁻", "note": "The spin–orbit shift, which is only rough for a transition metal's ions, is 0.32 eV for this value. The quintet of Os(OH)2 lies too close to its triplet to be sure of its spin.", "ωB97M-V": 1.7, "PBE0-D3(BJ)": 1.91, "r²SCAN-D4": 1.98, "B2GP-PLYP-D3(BJ)": 1.76, "CCSD(T)": 1.67}, {"member": "e⁻ + Os(OH)4 → Os(OH)3 + OH⁻", "note": "The methods disagree on the spin of Os(OH)4: the singlet is lower in ωB97M-V, by up to 0.02 eV. The relaxed Os(OH)4 is taken as the triplet in every method. The quintet of Os(OH)4 lies too close to its triplet to be sure of its spin.", "ωB97M-V": 1.38, "PBE0-D3(BJ)": 1.5, "r²SCAN-D4": 1.69, "B2GP-PLYP-D3(BJ)": 1.39, "CCSD(T)": 1.38}], "agreement": {"margin": 0.05, "all methods": {"on_each_member's_sign": {"agree": 4, "disagree": 0}, "on_each_pair's_order": {"agree": 6, "disagree": 0}}, "PBE0-D3(BJ) against ωB97M-V": {"on_each_member's_sign": {"agree": 4, "disagree": 0}, "on_each_pair's_order": {"agree": 6, "disagree": 0}, "mean_difference": 0.165, "mean_absolute_difference_as_percent_of_the_mean_size": 8.7, "mean_absolute_difference_in_changes_between_members_as_percent_of_their_mean_size": 19.8}, "r²SCAN-D4 against ωB97M-V": {"on_each_member's_sign": {"agree": 4, "disagree": 0}, "on_each_pair's_order": {"agree": 6, "disagree": 0}, "mean_difference": 0.307, "mean_absolute_difference_as_percent_of_the_mean_size": 16.2, "mean_absolute_difference_in_changes_between_members_as_percent_of_their_mean_size": 32.7}, "B2GP-PLYP-D3(BJ) against ωB97M-V": {"on_each_member's_sign": {"agree": 4, "disagree": 0}, "on_each_pair's_order": {"agree": 6, "disagree": 0}, "mean_difference": 0.01, "mean_absolute_difference_as_percent_of_the_mean_size": 2.4, "mean_absolute_difference_in_changes_between_members_as_percent_of_their_mean_size": 10.7}, "CCSD(T) against ωB97M-V": {"on_each_member's_sign": {"agree": 4, "disagree": 0}, "on_each_pair's_order": {"agree": 6, "disagree": 0}, "mean_difference": -0.07, "mean_absolute_difference_as_percent_of_the_mean_size": 3.7, "mean_absolute_difference_in_changes_between_members_as_percent_of_their_mean_size": 12.2}}}, {"quantity": "the threshold at 0 K of dissociative ionisation, in eV", "methods_and_checks": ["A threshold is the least energy that an electron has to bring for the parts at rest, with no barrier or resonance calculated, and a negative one means that the step gives out energy. Single points in PySCF, in a triple-zeta basis with diffuse functions (quadruple zeta for CCSD(T)), on ωB97X-D3(BJ) structures, with a shared spin–orbit shift and, unless the value is vertical, zero-point energy. A member may never have been made. Each ion has the lowest form that any start reached. Other isomers weren't searched for, and may lie lower. The check that follows covers only the members that are marked as within it. On 16 measured thresholds of dissociative ionisation (of halomethanes, three hydrides and three carbonyls), ωB97M-V is off by a mean of 0.25 eV (2.1%), which passes the limit of 3% that was set beforehand, as do its trends."], "members": [{"member": "e⁻ + Os(OH) → Os⁺ + OH + 2 e⁻", "note": "The spin–orbit shift, which is only rough for a transition metal's ions, is 0.35 eV for this value.", "ωB97M-V": 12.1, "PBE0-D3(BJ)": 11.9, "r²SCAN-D4": 12.23, "B2GP-PLYP-D3(BJ)": 12.03, "CCSD(T)": 11.85}, {"member": "e⁻ + Os(OH)2 → Os(OH)⁺ + OH + 2 e⁻", "note": "The quintet of Os(OH)2 lies too close to its triplet to be sure of its spin.", "ωB97M-V": 12.71, "PBE0-D3(BJ)": 12.52, "r²SCAN-D4": 12.73, "B2GP-PLYP-D3(BJ)": 12.69, "CCSD(T)": 12.7}, {"member": "e⁻ + Os(OH)3 → Os(OH)2⁺ + OH + 2 e⁻", "note": "The methods disagree on the spin of Os(OH)2⁺: the quartet is lower in PBE0-D3(BJ), by up to 0.02 eV. The relaxed Os(OH)2⁺ is taken as the doublet in every method. The spin–orbit shift, which is only rough for a transition metal's ions, is 0.45 eV for this value.", "ωB97M-V": 11.51, "PBE0-D3(BJ)": 11.6, "r²SCAN-D4": 11.62, "B2GP-PLYP-D3(BJ)": 11.46, "CCSD(T)": 11.51}, {"member": "e⁻ + Os(OH)4 → Os(OH)3⁺ + OH + 2 e⁻", "note": "The methods disagree on the spin of Os(OH)4: the singlet is lower in ωB97M-V, by up to 0.02 eV. The relaxed Os(OH)4 is taken as the triplet in every method. The quintet of Os(OH)4 lies too close to its triplet to be sure of its spin.", "ωB97M-V": 10.97, "PBE0-D3(BJ)": 10.86, "r²SCAN-D4": 10.94, "B2GP-PLYP-D3(BJ)": 10.95, "CCSD(T)": 11.11}], "agreement": {"margin": 0.05, "all methods": {"on_each_member's_sign": {"agree": 4, "disagree": 0}, "on_each_pair's_order": {"agree": 6, "disagree": 0}}, "PBE0-D3(BJ) against ωB97M-V": {"on_each_member's_sign": {"agree": 4, "disagree": 0}, "on_each_pair's_order": {"agree": 6, "disagree": 0}, "mean_difference": -0.103, "mean_absolute_difference_as_percent_of_the_mean_size": 1.2, "mean_absolute_difference_in_changes_between_members_as_percent_of_their_mean_size": 16.4}, "r²SCAN-D4 against ωB97M-V": {"on_each_member's_sign": {"agree": 4, "disagree": 0}, "on_each_pair's_order": {"agree": 6, "disagree": 0}, "mean_difference": 0.0575, "mean_absolute_difference_as_percent_of_the_mean_size": 0.6, "mean_absolute_difference_in_changes_between_members_as_percent_of_their_mean_size": 9.8}, "B2GP-PLYP-D3(BJ) against ωB97M-V": {"on_each_member's_sign": {"agree": 4, "disagree": 0}, "on_each_pair's_order": {"agree": 6, "disagree": 0}, "mean_difference": -0.04, "mean_absolute_difference_as_percent_of_the_mean_size": 0.3, "mean_absolute_difference_in_changes_between_members_as_percent_of_their_mean_size": 3.1}, "CCSD(T) against ωB97M-V": {"on_each_member's_sign": {"agree": 4, "disagree": 0}, "on_each_pair's_order": {"agree": 6, "disagree": 0}, "mean_difference": -0.03, "mean_absolute_difference_as_percent_of_the_mean_size": 0.8, "mean_absolute_difference_in_changes_between_members_as_percent_of_their_mean_size": 20.3}}}, {"quantity": "the threshold at 0 K of dissociative attachment, with the electron on what remains, in eV", "methods_and_checks": ["A threshold is the least energy that an electron has to bring for the parts at rest, with no barrier or resonance calculated, and a negative one means that the step gives out energy. Single points in PySCF, in a triple-zeta basis with diffuse functions (quadruple zeta for CCSD(T)), on ωB97X-D3(BJ) structures, with a shared spin–orbit shift and, unless the value is vertical, zero-point energy. A member may never have been made. Each ion has the lowest form that any start reached. Other isomers weren't searched for, and may lie lower. Thresholds of attachment aren't checked against measurements."], "members": [{"member": "e⁻ + Os(OH) → Os⁻ + OH", "ωB97M-V": 2.82, "PBE0-D3(BJ)": 2.69, "r²SCAN-D4": 2.83, "B2GP-PLYP-D3(BJ)": 2.74, "CCSD(T)": 2.6}, {"member": "e⁻ + Os(OH)2 → Os(OH)⁻ + OH", "note": "The quintet of Os(OH)2 lies too close to its triplet to be sure of its spin.", "ωB97M-V": 3.28, "PBE0-D3(BJ)": 3.2, "r²SCAN-D4": 3.3, "B2GP-PLYP-D3(BJ)": 3.25, "CCSD(T)": 3.06}, {"member": "e⁻ + Os(OH)3 → Os(OH)2⁻ + OH", "ωB97M-V": 1.94, "PBE0-D3(BJ)": 2.05, "r²SCAN-D4": 2.21, "B2GP-PLYP-D3(BJ)": 1.98, "CCSD(T)": 1.85}, {"member": "e⁻ + Os(OH)4 → Os(OH)3⁻ + OH", "note": "The methods disagree on the spin of Os(OH)4: the singlet is lower in ωB97M-V, by up to 0.02 eV. The relaxed Os(OH)4 is taken as the triplet in every method. The quintet of Os(OH)4 lies too close to its triplet to be sure of its spin. Its own record has more doubts.", "ωB97M-V": 1.96, "PBE0-D3(BJ)": 1.98, "r²SCAN-D4": 2.29, "B2GP-PLYP-D3(BJ)": 1.84, "CCSD(T)": 1.8}], "agreement": {"margin": 0.05, "all methods": {"on_each_member's_sign": {"agree": 4, "disagree": 0}, "on_each_pair's_order": {"agree": 5, "disagree": 1}}, "PBE0-D3(BJ) against ωB97M-V": {"on_each_member's_sign": {"agree": 4, "disagree": 0}, "on_each_pair's_order": {"agree": 5, "disagree": 0, "too_close_to_tell": 1}, "mean_difference": -0.02, "mean_absolute_difference_as_percent_of_the_mean_size": 3.4, "mean_absolute_difference_in_changes_between_members_as_percent_of_their_mean_size": 16.8}, "r²SCAN-D4 against ωB97M-V": {"on_each_member's_sign": {"agree": 4, "disagree": 0}, "on_each_pair's_order": {"agree": 5, "disagree": 0, "too_close_to_tell": 1}, "mean_difference": 0.158, "mean_absolute_difference_as_percent_of_the_mean_size": 6.3, "mean_absolute_difference_in_changes_between_members_as_percent_of_their_mean_size": 24.8}, "B2GP-PLYP-D3(BJ) against ωB97M-V": {"on_each_member's_sign": {"agree": 4, "disagree": 0}, "on_each_pair's_order": {"agree": 5, "disagree": 0, "too_close_to_tell": 1}, "mean_difference": -0.0475, "mean_absolute_difference_as_percent_of_the_mean_size": 2.7, "mean_absolute_difference_in_changes_between_members_as_percent_of_their_mean_size": 10.9}, "CCSD(T) against ωB97M-V": {"on_each_member's_sign": {"agree": 4, "disagree": 0}, "on_each_pair's_order": {"agree": 5, "disagree": 0, "too_close_to_tell": 1}, "mean_difference": -0.172, "mean_absolute_difference_as_percent_of_the_mean_size": 6.9, "mean_absolute_difference_in_changes_between_members_as_percent_of_their_mean_size": 9.2}}}]}